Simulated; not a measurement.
{"formula": "Bi3BO6", "space_group": "Pnma", "property": "effective masses", "method": {"name": "r²SCAN without spin–orbit coupling or phonons, as the bare bands' conductivity masses, averaged over each edge's carriers at 300 K", "program": "The DFT code and BoltzTraP2 26.3.1", "known_error": "Without spin–orbit coupling, masses in compounds of Tl, Pb, Bi, Po or At can be far off, and in our tests on two lead chalcogenides were about four times the measured ones or more."}, "notes": ["A carrier's mass is the harmonic mean over directions.", "The distance to the next band is the least at one k-point, among the states within 0.1 eV of the edge.", "Spin–orbit coupling on its heavy atoms can change the masses markedly.", "Coordinates of k are in the reciprocal axes of the conventional cell.", "The remaining notes are on the crystal's structure and ground state.", "With spin–orbit coupling a gap in r²SCAN is usually too narrow, so it needn't be nearer the real one than the gap without."], "caution": "The crystal's structure or ground state is in some doubt; see the notes after the results.", "values": {"electron_mass_mₑ": 1.1, "electron_masses_by_direction_mₑ": {"along a": 0.75, "along c": 1.1, "along b": 2.1}, "electron_density_of_states_mass_mₑ": 3.1, "effective_density_of_conduction_states_at_300_K_per_cm3": 1.4e+20, "conduction_bottom_at": "near k = (0, 0.21, 0.37)", "distance_to_the_next_conduction_band_eV": 0.0, "hole_mass_mₑ": 1.7, "hole_masses_by_direction_mₑ": {"along b": 0.99, "along a": 2.2, "along c": 3.3}, "hole_density_of_states_mass_mₑ": 1.8, "effective_density_of_valence_states_at_300_K_per_cm3": 6.3e+19, "valence_top_at": "Γ", "distance_to_the_next_valence_band_eV": 0.03}, "structure": {"cell": {"a": 13.12, "b": 9.633, "c": 4.695}, "sites": [["Bi", "4c", 0.0663, 0.25, -0.0211], ["Bi", "8d", 0.1359, 0.5555, 0.5333], ["B", "4c", 0.3033, 0.25, 0.5775], ["O", "4c", 0.3026, 0.25, 0.2725], ["O", "4c", 0.4112, 0.25, 0.7189], ["O", "8d", 0.0363, 0.0951, 0.2718], ["O", "8d", 0.2578, 0.1198, 0.6907]], "relaxed_in": "r²SCAN", "starting_structure": "a calculated one from the Alexandria database"}, "ground_state": {"method": "r²SCAN", "program": "dft", "energy_above_hull_meV_per_atom": 85, "magnetic_order": "none"}, "notes_on_the_results": {"notes": ["The remaining notes are on the crystal's structure and ground state.", "The ground state's band edges weren't searched for again with spin–orbit coupling, so its gap with that may be too wide.", "Without spin–orbit coupling, a wide gap in r²SCAN of an oxide of Bi is typically within about 10% of the measured edge of absorption."]}, "run_times": {"this_property": ["r²SCAN single point with band energies, 6 runs (40 atoms, 16 k-points): from 25 s (bands at 28 k-points) to 2.7 min (bands at 320 k-points) on 16 vCPUs, summing to 8.8 min.", "r²SCAN single point with band energies (40 atoms, 16 k-points, bands at 1 k-point): 30 s on 4 vCPUs (Intel Xeon).", "BoltzTraP2, band interpolation and Boltzmann transport (40 atoms, 8 bands, 598 irreducible k-points): 11 s on 4 vCPUs (AMD EPYC).", "Together these used 2.4 vCPU-hours."]}}